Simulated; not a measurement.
{"formula": "La2Au2Zn", "space_group": "C2/m", "property": "relaxed structure and formation energy", "method": {"name": "r²SCAN", "program": "our DFT code", "known_error": "On alloys and other crystals with few anions or none in our tests, it missed measured formation enthalpies by 0.05 eV per atom and volumes by 1.5% on average. Its competing phases and elements may have used any of our builds. Put on one zero, their energies agreed within 0.13 meV per atom in nine of ten, but about one magnetic run in fifty ended in another state."}, "notes": ["A learned potential took the relaxation's first steps, and DFT finished it. No distortion of lower symmetry was looked for, except any that an order of spins or orbitals brings, so the crystal may be unstable against one.", "The values with spin–orbit coupling rest on a further run, with no atom moved. All the others leave it out. In our tests on six compounds, our DFT code and VASP differed by 0.01 eV per atom on average in the coupling's effect on the formation energy.", "The hull is built from a list of measured and predicted phases of these elements, in the same method. Most of those were relaxed by a learned potential and then loosely by DFT, which in a few left the potential's cell as it was.", "In our tests the cohesive energies of 22 transition metals missed by 0.4 eV per atom on average, and a compound carries its elements' errors in proportion.", "The states at the Fermi level are averaged over about 0.1 eV.", "A label such as La1 counts that element's sites, in the structure's order.", "The formation energy is relative to double hcp La, fcc Au and hcp Zn."], "structure": {"cell": {"a": 11.028, "b": 4.511, "c": 11.294, "beta": 117.26}, "sites": [["La", "4i", 0.0194, 0, 0.3456], ["La", "4i", 0.1884, 0, 0.1115], ["Au", "4i", 0.3508, 0, 0.4279], ["Au", "4i", 0.4767, 0, 0.1196], ["Zn", "4i", 0.278, 0, 0.653]], "relaxed_in": "r²SCAN", "before_relaxation": {"source": "a calculated one from the Alexandria database", "space_group": "C2/m", "cell": {"a": 11.114, "b": 4.532, "c": 11.278, "beta": 116.88}, "sites": [["La", "4i", 0.0196, 0, 0.3449], ["La", "4i", 0.1884, 0, 0.1111], ["Au", "4i", 0.3525, 0, 0.4278], ["Au", "4i", 0.4745, 0, 0.1191], ["Zn", "4i", 0.2786, 0, 0.6551]]}}, "values": {"formation_energy_eV_per_atom": -0.755, "energy_above_hull_meV_per_atom": 40, "cohesive_energy_eV_per_atom": 3.99, "band_gap_eV": 0.0, "states_at_fermi_level_per_eV_per_atom": 0.87, "unenhanced_sommerfeld_coefficient_mJ_per_K2_per_mol_of_atoms": 2.05, "density_g_per_cm3": 9.8, "volume_Å3_per_atom": 24.97, "magnetic_order": "none", "formation_energy_with_spin_orbit_eV_per_atom": -0.782, "band_gap_with_spin_orbit_eV": 0.0, "states_at_fermi_level_with_spin_orbit_per_eV_per_atom": 0.86, "dimensions_of_bonding": 3, "is_polar": false, "nearest_neighbours_Å": {"Au–Zn": 2.6, "La–Au": 3.14, "La–Zn": 3.17}, "neighbours": {"La1": "4 Zn (2 at 3.17, 1 at 3.29 and 1 at 3.33 Å), 7 Au at 3.21 to 3.33 Å and 2 La at 3.70 and 3.87 Å", "La2": "6 Au at 3.14 to 3.30 Å, 2 Zn at 3.38 Å and 2 La at 3.74 and 3.87 Å", "Au1": "3 Zn (2 at 2.60 and 1 at 3.00 Å, the nearest two 120° apart), 1 Au at 2.93 Å and 6 La at 3.18 to 3.33 Å", "Au2": "1 Zn at 2.75 Å, 1 Au at 2.97 Å and 7 La at 3.14 to 3.30 Å", "Zn": "4 Au (2 at 2.60, 1 at 2.75 and 1 at 3.00 Å) and 6 La at 3.17 to 3.38 Å"}, "shortest_distances_of_other_pairs_Å": {"Zn–Zn": 3.93}, "lowest_mixture_of_other_formulas": [{"formula": "LaAuZn", "space_group": "Pnma", "share_of_atoms": 0.6, "formation_energy_eV_per_atom": -0.725, "structure_is_by_analogy": true}, {"formula": "LaAu", "space_group": "Cmcm", "share_of_atoms": 0.4, "formation_energy_eV_per_atom": -0.9, "structure_is_from": "the Materials Project"}], "energy_above_that_mixture_meV_per_atom": 40}, "notes_on_the_results": {"notes": ["Another structure of this formula, one built by analogy with a form of La₂Au₂Cd, in space group P4/mbm, lies 45 meV per atom above the crystal.", "No lower state came from starting with parallel or opposed spins."]}, "run_times": {"relaxation_and_ground_state": ["The learned potential PET-MAD, first guess at the structure, which DFT may not use (10 atoms): 9 s on 4 vCPUs (AMD EPYC).", "Our DFT code, r²SCAN single point, 4 runs (10 atoms): from 14 s (128 k-points, light settings) to 47 s (40 k-points, spin-polarised) on 4 vCPUs (AMD EPYC), summing to 96 s.", "Our DFT code, r²SCAN single point, 9 runs: from 12 s (10 atoms, 128 k-points, spin-polarised, light settings) to 68 s (20 atoms, 96 k-points, spin-polarised, light settings) on 16 vCPUs (AMD EPYC), summing to 3.4 min.", "Our DFT code, r²SCAN relaxation (10 atoms, 196 k-points, 7 steps): 19 s on 16 vCPUs (AMD EPYC).", "Our DFT code, r²SCAN single point with band energies (10 atoms, 200 k-points, bands at 278 k-points): 27 s on 16 vCPUs (AMD EPYC).", "Our DFT code, r²SCAN single point with density of states (10 atoms, 100 k-points, 800-point k-mesh for the density of states): 13 s on 16 vCPUs (AMD EPYC).", "Our DFT code, r²SCAN+SOC single point with density of states (10 atoms, 100 k-points, 800-point k-mesh for the density of states): 1.9 min on 16 vCPUs (AMD EPYC).", "Together these used 1.8 vCPU-hours."]}}